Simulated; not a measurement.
{"formula": "BaSrIn2Cl6", "space_group": "R3", "property": "Bader charges", "method": {"name": "r²SCAN+rVV10, with Bader's analysis of the density", "program": "our DFT code", "known_error": "In our tests on over 100 crystals, our DFT code's and VASP's mean charges of an element differed by 0.01 e in the median, and by about 0.3 e at most, in perchlorates, where our DFT code's match a calculation with all the electrons."}, "notes": ["A Bader charge is not an oxidation state: in a salt it's usually smaller, and in an alloy it also counts how the atoms share the space.", "Our own script averages the atoms' charges, and gives any maximum of the density on a bond between two like atoms of a non-metal or metalloid to those atoms.", "The remaining notes are on the crystal's structure and ground state.", "The gap of a halide in r²SCAN+rVV10 is typically 25 to 35% too narrow, by our tests."], "caution": "The crystal's structure or ground state is in some doubt; see the notes after the results.", "values": {"mean_charges_e": {"Ba": 1.6, "Sr": 1.63, "In": 0.76, "Cl": -0.79}, "mean_basin_volumes_Å3": {"Ba": 28.1, "Sr": 19.8, "In": 32.0, "Cl": 33.1}}, "structure": {"cell": {"a": 8.124, "c": 16.287}, "sites": [["Ba", "3a", 0, 0, 0], ["Sr", "3a", 0, 0, 0.4866], ["In", "3a", 0, 0, 0.2378], ["In", "3a", 0, 0, 0.7415], ["Cl", "9b", 0.0855, 0.7074, 0.5326], ["Cl", "9b", 0.0866, 0.4053, 0.0268]], "relaxed_in": "r²SCAN+rVV10", "starting_structure": "a calculated one from the Alexandria database"}, "ground_state": {"method": "r²SCAN+rVV10", "program": "our DFT code", "energy_above_hull_meV_per_atom": 102, "magnetic_order": "none"}, "notes_on_the_results": {"notes": ["The remaining notes are on the crystal's structure and ground state.", "The crystal's relaxation moved far from the starting structure."]}, "run_times": {"this_property": ["Our DFT code, r²SCAN+rVV10 single point with Bader charges (10 atoms, 162 k-points): 22 s on 4 vCPUs (AMD EPYC)."]}}